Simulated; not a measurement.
{"material": "amorphous SiO₂/largely crystalline HfO₂ with an oxide layer of 75% Ag and 25% Mg", "family": "dipole layers between amorphous silica and largely crystalline hafnia", "design": {"dopant": "Mg", "codopant": "Ag", "share": 75}, "added_cations_1e14_per_cm2": {"Ag": 5.44, "Mg": 1.81}, "method": "Learned potentials made this structure. NEP89 quenched the two films, and PET-MAD relaxed them, and then, with every mass set to 25 u, melted the middle of the stack at 5000 K, held it at 3200 K for 4.5 ps, cooled it to 1400 K in 9 ps and then to 100 K, and relaxed it. r²SCAN at 500 eV (PAW, Γ point, dipole correction) then relaxed it for up to 12 steps, towards 0.12 eV/Å. Atoms tagged 0 stayed where the potentials put them, and those tagged 2 moved as one body. The undoped stacks' and crystalline oxides' values were calculated beforehand in the DFT code, with the same PAW files. A threshold shift is the vacuum step of a blank, which is the same stack with a layer of HfO₂, less this stack's.", "check_against_measurements": "This method missed its check: for six elements, differences between mean shifts were 0.32 V off, where 0.25 was allowed and predicting no change gives 0.44. That supports a large change's direction, and not its size. The other quantities are unchecked. No measured shift was compared for Ag.", "limits": "There is no silicon channel, gate metal or fixed charge, and the layer was put at the interface by hand. The potentials have no explicit long-range electrostatics. PET-MAD's energies favour large dipoles more than r²SCAN's do, so it probably exaggerates differences between layers. The slab's free faces can set its gap. The melt's height is fixed by an assumed volume for each oxide, which the added thickness mostly repeats.", "note": "This is one small glass. Its step scatters from glass to glass by 0.6 to 1.2 V, depending on the layer, so only the mean of many is a prediction. A state's shares are as the DFT code divides it among the atoms, and another division would give other shares.", "zero_of_the_shifts": "The blank only adds HfO₂ to HfO₂, which should shift nothing, yet its vacuum step lies 0.26 ± 0.05 V from that of the stack with no layer, for an unknown cause. So the zero of these shifts is unsure by about that much, and those from the blank were mostly more negative than the measured ones.", "threshold_shift_of_all_cells_V": {"mean": -0.831, "standard_error": 0.078, "cells": 123, "mean_from_the_stack_with_no_layer": -0.569}, "r2SCAN": {"vacuum_step_hafnia_less_silica_eV": 0.042, "slab_gap_eV": 1.527, "highest_filled_state_shares": {"O": 0.39, "Si": 0.0, "Hf": 0.03, "Ag": 0.57, "Mg": 0.0}, "lowest_empty_state_shares": {"O": 0.32, "Si": 0.05, "Hf": 0.0, "Ag": 0.62, "Mg": 0.01}, "threshold_shift_V": -1.213, "largest_force_left_eV_per_angstrom": 0.249, "dopants": {"Ag": {"effective_coordination_number": 2.43, "oxygen_bond_angstrom": 2.258, "share_of_its_oxygens_on_Si": 0.62, "share_of_its_oxygens_on_Hf": 0.38}, "Mg": {"effective_coordination_number": 4.29, "oxygen_bond_angstrom": 2.037, "share_of_its_oxygens_on_Si": 0.44, "share_of_its_oxygens_on_Hf": 0.89}}, "Si_O_Si_bridges": 40, "oxygens_on_one_Si": 15, "O_O_bonds": 0}, "structure_from_the_learned_potentials": {"cell_angstrom": [10.5, 10.5, 28.0], "elements": "O O O O O Si Si O O O O O O O Si O O Si O O O Si Si Si Si O O Si O O O Si O Si O O O O O O O Si O O O Si O Si O O Si Si O O Si O Si O O Si Si O O O Si O Si O O Si O Si Hf Hf Hf Hf Hf O O O O Hf O O Hf O Hf Hf Hf O O O O Hf O Hf O O O O O O O O O O O O O O O Hf Hf O Hf O Hf O O O Hf O Hf O O O O Hf O Hf O Hf Hf Hf O O O O O O O O O Hf Ag O Mg O O O Ag Ag O Ag Ag Mg Ag", "tags": "1110111100111110000111101000101100000110110110000100000100101100011000012121212121222121221112221112222122112112122122121111221111112122122122111111111111111", "positions_angstrom": [[3.171, 8.976, 12.549], [2.23, 7.718, 10.294], [2.156, 4.512, 9.749], [6.349, 4.383, 5.483], [8.252, 9.899, 11.728], [7.548, 7.21, 14.765], [1.76, 3.662, 11.09], [7.241, 6.51, 13.275], [3.03, 7.819, 5.836], [0.044, 4.913, 8.214], [0.368, 0.544, 9.234], [0.198, 3.898, 11.475], [9.068, 1.092, 14.248], [6.508, 1.911, 13.961], [1.946, 8.267, 11.842], [4.617, 9.996, 6.004], [5.6, 1.878, 5.49], [1.66, 4.864, 8.27], [2.139, 3.711, 7.238], [6.027, 7.694, 15.157], [9.15, 7.373, 11.765], [8.113, 2.282, 13.785], [2.461, 8.816, 9.14], [7.954, 4.515, 5.748], [8.609, 6.07, 12.499], [3.749, 8.804, 8.185], [10.024, 2.492, 7.169], [2.183, 3.877, 5.617], [8.31, 4.955, 11.377], [4.959, 3.397, 7.563], [8.45, 2.517, 12.152], [9.144, 3.584, 11.151], [3.728, 3.622, 5.187], [8.817, 10.15, 5.884], [9.662, 0.844, 5.152], [1.021, 2.878, 5.022], [1.15, 9.013, 8.182], [5.397, 5.506, 16.523], [6.51, 7.758, 9.521], [2.187, 6.271, 7.675], [1.115, 4.0, 14.878], [4.808, 6.754, 15.689], [5.723, 0.973, 7.962], [9.395, 8.698, 9.703], [2.646, 10.169, 10.037], [6.803, 7.678, 8.035], [1.872, 5.429, 5.208], [10.202, 9.527, 8.666], [5.679, 7.827, 6.866], [3.792, 6.13, 14.583], [5.149, 3.364, 5.935], [10.038, 2.383, 5.541], [9.385, 9.998, 7.385], [8.171, 4.303, 7.363], [5.798, 0.552, 6.38], [3.078, 1.628, 8.513], [9.48, 3.697, 8.111], [8.848, 3.365, 5.001], [1.899, 2.079, 10.784], [4.233, 8.568, 6.67], [9.417, 8.891, 11.339], [9.045, 3.147, 9.578], [7.244, 10.468, 6.0], [8.555, 5.945, 5.231], [9.135, 7.288, 5.95], [2.692, 4.142, 12.297], [4.67, 2.103, 8.6], [8.223, 7.359, 7.309], [0.26, 7.228, 6.128], [1.817, 6.752, 6.164], [8.934, 8.699, 5.149], [1.911, 1.036, 9.556], [0.929, 1.299, 22.562], [7.017, 4.235, 16.715], [3.524, 3.049, 21.477], [10.205, 8.161, 18.821], [8.772, 6.549, 21.454], [3.791, 6.526, 19.339], [2.407, 4.798, 21.182], [6.577, 0.596, 18.808], [7.652, 4.8, 21.17], [4.642, 4.799, 18.646], [4.894, 3.053, 22.951], [7.337, 10.043, 22.987], [6.189, 1.297, 22.574], [9.167, 9.997, 19.33], [3.525, 6.551, 21.475], [9.913, 4.908, 15.483], [8.77, 10.049, 21.453], [2.081, 3.047, 22.998], [9.002, 3.946, 17.088], [2.997, 4.883, 17.366], [0.703, 9.479, 15.006], [6.189, 4.799, 22.571], [10.139, 3.049, 22.929], [0.933, 4.796, 22.564], [8.7, 8.331, 14.537], [10.074, 0.839, 17.057], [6.073, 8.251, 18.215], [4.934, 1.305, 20.992], [4.934, 8.299, 20.991], [7.338, 6.549, 22.985], [2.08, 6.549, 22.991], [3.708, 10.163, 19.318], [7.653, 8.298, 21.167], [10.181, 1.302, 20.972], [8.748, 2.922, 19.377], [0.752, 3.09, 18.718], [10.182, 8.303, 20.974], [4.257, 0.54, 16.754], [9.19, 8.632, 17.21], [6.19, 8.296, 22.569], [7.471, 9.592, 17.95], [7.337, 3.05, 22.987], [0.933, 8.3, 22.562], [0.216, 5.724, 17.404], [3.522, 10.052, 21.474], [4.893, 10.052, 22.946], [6.624, 4.719, 18.554], [2.078, 10.05, 22.995], [2.148, 5.384, 13.795], [9.171, 6.538, 19.351], [10.038, 1.532, 18.863], [5.853, 2.645, 16.978], [10.14, 6.55, 22.929], [4.893, 6.551, 22.951], [3.949, 3.029, 19.265], [4.226, 8.359, 18.679], [8.047, 6.052, 15.791], [2.019, 6.515, 16.983], [3.832, 7.649, 16.697], [9.86, 4.601, 18.83], [8.77, 3.05, 21.454], [4.805, 1.309, 18.546], [2.406, 1.301, 21.179], [10.181, 4.797, 20.976], [8.346, 3.629, 14.673], [2.408, 8.303, 21.181], [4.932, 4.804, 20.991], [1.622, 8.006, 18.308], [10.137, 10.055, 22.928], [7.653, 1.298, 21.176], [9.74, 5.736, 13.595], [9.437, 10.157, 15.543], [2.45, 10.348, 15.859], [1.058, 6.545, 15.233], [5.894, 1.114, 15.7], [0.473, 9.128, 11.856], [7.35, 10.366, 16.172], [5.188, 2.22, 10.116], [4.388, 0.028, 11.808], [1.937, 2.798, 16.724], [1.512, 6.948, 12.693], [6.898, 0.761, 10.694], [6.334, 8.464, 11.72], [0.162, 7.836, 14.03], [5.351, 2.555, 12.257]]}, "structure_after_r2SCAN": {"cell_angstrom": [10.5, 10.5, 28.0], "elements": "O O O O O Si Si O O O O O O O Si O O Si O O O Si Si Si Si O O Si O O O Si O Si O O O O O O O Si O O O Si O Si O O Si Si O O Si O Si O O Si Si O O O Si O Si O O Si O Si Hf Hf Hf Hf Hf O O O O Hf O O Hf O Hf Hf Hf O O O O Hf O Hf O O O O O O O O O O O O O O O Hf Hf O Hf O Hf O O O Hf O Hf O O O O Hf O Hf O Hf Hf Hf O O O O O O O O O Hf Ag O Mg O O O Ag Ag O Ag Ag Mg Ag", "tags": "1110111100111110000111101000101100000110110110000100000100101100011000012121212121222121221112221112222122112112122122121111221111112122122122111111111111111", "positions_angstrom": [[3.01, 8.903, 12.604], [2.191, 7.696, 10.304], [2.119, 4.505, 9.761], [6.349, 4.383, 5.483], [8.137, 9.712, 11.712], [7.298, 6.998, 14.77], [1.718, 3.644, 11.103], [7.06, 6.368, 13.235], [3.03, 7.819, 5.836], [0.044, 4.913, 8.214], [0.368, 0.527, 9.245], [0.141, 3.823, 11.475], [8.906, 0.817, 14.15], [6.427, 1.824, 13.871], [1.83, 8.137, 11.88], [4.617, 9.996, 6.004], [5.6, 1.878, 5.49], [1.66, 4.864, 8.27], [2.139, 3.711, 7.238], [5.8, 7.494, 15.203], [8.963, 7.18, 11.626], [8.057, 2.067, 13.656], [2.456, 8.803, 9.159], [7.954, 4.515, 5.748], [8.474, 5.947, 12.516], [3.749, 8.804, 8.185], [10.024, 2.492, 7.169], [2.183, 3.877, 5.617], [8.199, 4.744, 11.484], [4.959, 3.397, 7.563], [8.432, 2.252, 12.017], [9.099, 3.445, 11.148], [3.728, 3.622, 5.187], [8.817, 10.15, 5.884], [9.662, 0.844, 5.152], [1.021, 2.878, 5.022], [1.15, 9.013, 8.182], [5.198, 5.544, 16.882], [6.517, 7.809, 9.519], [2.187, 6.271, 7.675], [0.956, 3.857, 14.879], [4.585, 6.635, 15.869], [5.723, 0.973, 7.962], [9.385, 8.662, 9.666], [2.655, 10.156, 10.049], [6.803, 7.678, 8.035], [1.872, 5.429, 5.208], [10.202, 9.527, 8.666], [5.679, 7.827, 6.866], [3.69, 5.889, 14.742], [5.149, 3.364, 5.935], [10.038, 2.383, 5.541], [9.385, 9.998, 7.385], [8.171, 4.303, 7.363], [5.798, 0.552, 6.38], [3.07, 1.589, 8.478], [9.48, 3.697, 8.111], [8.848, 3.365, 5.001], [1.904, 2.073, 10.759], [4.233, 8.568, 6.67], [9.307, 8.715, 11.307], [9.029, 3.119, 9.549], [7.244, 10.468, 6.0], [8.555, 5.945, 5.231], [9.135, 7.288, 5.95], [2.617, 4.102, 12.333], [4.651, 2.103, 8.587], [8.223, 7.359, 7.309], [0.26, 7.228, 6.128], [1.817, 6.752, 6.164], [8.934, 8.699, 5.149], [1.921, 1.017, 9.552], [0.591, 0.932, 22.618], [6.73, 4.154, 16.881], [3.185, 2.682, 21.533], [9.705, 7.818, 18.836], [8.433, 6.182, 21.51], [3.487, 6.215, 19.391], [2.069, 4.431, 21.237], [6.218, 0.642, 18.63], [7.314, 4.433, 21.225], [4.331, 4.466, 18.749], [4.556, 2.686, 23.006], [6.998, 9.676, 23.043], [5.85, 0.93, 22.629], [8.803, 9.67, 19.407], [3.186, 6.184, 21.53], [9.702, 4.654, 15.47], [8.431, 9.682, 21.509], [1.742, 2.68, 23.054], [8.699, 3.712, 17.082], [2.754, 4.636, 17.422], [0.398, 9.295, 15.097], [5.85, 4.432, 22.626], [9.8, 2.682, 22.985], [0.595, 4.43, 22.62], [8.443, 8.123, 14.524], [9.198, 0.519, 17.192], [5.99, 8.208, 18.352], [4.595, 0.938, 21.048], [4.596, 7.932, 21.046], [6.999, 6.182, 23.041], [1.741, 6.182, 23.047], [3.425, 9.794, 19.323], [7.315, 7.931, 21.222], [9.842, 0.935, 21.028], [8.515, 2.583, 19.418], [0.479, 2.682, 18.612], [9.843, 7.936, 21.03], [3.851, 0.555, 16.696], [8.786, 8.364, 17.182], [5.852, 7.93, 22.625], [7.248, 9.659, 17.86], [6.998, 2.683, 23.043], [0.594, 7.933, 22.617], [0.0, 5.364, 17.405], [3.184, 9.685, 21.529], [4.554, 9.685, 23.001], [6.312, 4.336, 18.743], [1.74, 9.683, 23.05], [2.036, 5.25, 13.905], [8.821, 6.117, 19.376], [9.759, 1.18, 18.924], [5.474, 2.681, 16.747], [9.801, 6.183, 22.984], [4.555, 6.184, 23.006], [3.567, 2.696, 19.326], [4.184, 8.026, 18.861], [7.777, 5.782, 15.736], [1.76, 6.302, 17.152], [3.58, 7.526, 16.847], [9.629, 4.242, 18.829], [8.432, 2.683, 21.51], [4.339, 0.992, 18.59], [2.067, 0.934, 21.235], [9.843, 4.43, 21.032], [8.466, 3.408, 14.447], [2.07, 7.936, 21.236], [4.593, 4.437, 21.047], [1.107, 7.713, 18.42], [9.799, 9.688, 22.983], [7.314, 0.932, 21.232], [9.605, 5.742, 13.654], [9.069, 9.902, 15.489], [2.118, 10.205, 15.859], [0.982, 6.419, 15.327], [5.611, 1.081, 15.648], [0.337, 8.934, 11.874], [6.932, 10.154, 15.997], [5.145, 2.31, 10.078], [4.329, -0.111, 11.971], [2.001, 2.526, 16.678], [1.442, 6.811, 12.732], [6.802, 0.56, 10.647], [6.252, 8.324, 11.836], [0.017, 7.628, 14.122], [5.389, 2.384, 12.143]]}, "run_times": ["melt and quench of 2 cells with the learned potential PET-MAD, 64 runs (157 atoms): 2,581 to 6,597 s each on 4 vCPUs (AMD EPYC, Intel Xeon).", "r²SCAN relaxation, 125 runs (157 atoms): 120 to 1,118 s each on 16 vCPUs (AMD EPYC, Intel Xeon).", "HSE06 single point, 4 runs (157 atoms): 373 to 488 s each on 16 vCPUs (AMD EPYC)."]}